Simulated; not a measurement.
{"material": "amorphous SiO₂/largely crystalline HfO₂ with an oxide layer of 50% Pr and 50% W", "family": "dipole layers between amorphous silica and largely crystalline hafnia", "design": {"dopant": "Pr", "codopant": "W", "share": 50}, "added_cations_1e14_per_cm2": {"Pr": 3.63, "W": 3.63}, "method": "Learned potentials made this structure. NEP89 quenched the two films, and PET-MAD relaxed them, and then, with every mass set to 25 u, melted the middle of the stack at 5000 K, held it at 3200 K for 4.5 ps, cooled it to 1400 K in 9 ps and then to 100 K, and relaxed it. r²SCAN in our DFT code at 500 eV (PAW, Γ point, dipole correction) then relaxed it for up to 12 steps, towards 0.12 eV/Å. Atoms tagged 0 stayed where the potentials put them, and those tagged 2 moved as one body. The undoped stacks' and crystalline oxides' values were calculated beforehand in our DFT code, with the same PAW files. A threshold shift is the vacuum step of a blank, which is the same stack with a layer of HfO₂, less this stack's. The learned potential is poor for open 4f shells, so it melted La in place of Pr, and only the DFT relaxation tells the two apart. There Pr is trivalent, with its 4f electrons held in the core, so their levels are left out of the gap.", "check_against_measurements": "This method missed its check: for six elements, differences between mean shifts were 0.32 V off, where 0.25 was allowed and predicting no change gives 0.44. That supports a large change's direction, and not its size. The other quantities are unchecked. No measured shift was compared for Pr. No measured shift was compared for W.", "limits": "There is no silicon channel, gate metal or fixed charge, and the layer was put at the interface by hand. The potentials have no explicit long-range electrostatics. PET-MAD's energies favour large dipoles more than r²SCAN's do, so it probably exaggerates differences between layers. The slab's free faces can set its gap. The melt's height is fixed by an assumed volume for each oxide, which the added thickness mostly repeats.", "note": "This is one small glass. Its step scatters from glass to glass by 0.6 to 1.2 V, depending on the layer, so only the mean of many is a prediction. A state's shares are as our DFT code divides it among the atoms, and another division would give other shares.", "caution": "Some of these results are doubtful; see the notes after them.", "zero_of_the_shifts": "The blank only adds HfO₂ to HfO₂, which should shift nothing, yet its vacuum step lies 0.26 ± 0.05 V from that of the stack with no layer, for an unknown cause. So the zero of these shifts is unsure by about that much, and those from the blank were mostly more negative than the measured ones.", "threshold_shift_of_all_cells_V": {"mean": -0.408, "standard_error": 0.081, "cells": 127, "mean_from_the_stack_with_no_layer": -0.145}, "r2SCAN": {"vacuum_step_hafnia_less_silica_eV": 1.302, "slab_gap_eV": 2.314, "highest_filled_state_shares": {"Si": 0.0, "O": 0.95, "Hf": 0.05, "W": 0.0, "Pr": 0.0}, "lowest_empty_state_shares": {"Si": 0.02, "O": 0.42, "Hf": 0.0, "W": 0.53, "Pr": 0.03}, "threshold_shift_V": -2.543, "largest_force_left_eV_per_angstrom": 0.381, "dopants": {"Pr": {"effective_coordination_number": 5.72, "oxygen_bond_angstrom": 2.406, "share_of_its_oxygens_on_Si": 0.32, "share_of_its_oxygens_on_Hf": 0.41}, "W": {"effective_coordination_number": 4.11, "oxygen_bond_angstrom": 1.802, "share_of_its_oxygens_on_Si": 0.19, "share_of_its_oxygens_on_Hf": 0.25}}, "Si_O_Si_bridges": 44, "oxygens_on_one_Si": 8, "O_O_bonds": 0}, "structure_from_the_learned_potentials": {"cell_angstrom": [10.5, 10.5, 30.0], "elements": "Si Si O O O O Si Si O Si Si Si O O Si O O O O O Si Si Si O Si Si O O Si Si O Si O O O O O Si Si O O O O O O O O O O O Si O Si O O O Si O O O Si O O O O O O O O Si Si O O O O O Hf Hf Hf O O O Hf O O O O O Hf O Hf O Hf O O O O Hf O O Hf O Hf Hf Hf O O Hf Hf O Hf O O O O O Hf O O O O O Hf Hf Hf O Hf O Hf O O O O O O Hf O O O O O Hf O Hf O W O O O O O O Pr O O W O Pr W O Pr O O O O O Pr O O W", "tags": "11101110100010000010101010011111000100001110011001001010010111100110010111211111121212222121212112221222111211222212111221212112221111222222112111111111111111111111111111", "positions_angstrom": [[2.061, 10.298, 12.454], [8.982, 1.922, 9.169], [1.975, 5.827, 9.56], [2.651, 1.291, 7.13], [1.992, 9.127, 13.616], [5.637, 0.546, 11.288], [1.07, 5.196, 10.729], [8.625, 1.405, 6.02], [7.657, 4.853, 11.267], [2.862, 2.906, 7.06], [1.826, 6.92, 8.413], [10.411, 3.842, 5.97], [1.496, 5.747, 12.18], [6.499, 3.457, 7.293], [7.624, 4.631, 7.338], [4.256, 3.054, 6.139], [7.015, 5.874, 6.514], [8.949, 10.359, 5.598], [4.114, 7.873, 10.212], [7.37, 8.236, 5.472], [9.707, 0.925, 11.608], [3.783, 0.12, 7.167], [3.03, 3.365, 10.105], [3.461, 9.398, 6.136], [7.051, 0.541, 10.478], [7.291, 8.768, 8.678], [8.755, 1.414, 7.663], [5.522, 5.643, 12.505], [9.74, 3.479, 13.49], [8.77, 4.607, 10.167], [8.243, 0.118, 11.572], [1.796, 4.948, 13.573], [2.096, 7.242, 5.267], [6.136, 8.044, 7.788], [7.091, 1.838, 5.534], [1.534, 6.165, 14.646], [9.135, 4.276, 6.883], [0.604, 6.722, 5.754], [6.324, 7.329, 6.324], [3.176, 3.6, 8.518], [3.321, 0.784, 12.866], [0.289, 0.703, 15.444], [7.531, 2.007, 9.955], [7.843, 4.937, 8.901], [9.776, 2.42, 5.388], [7.303, 7.903, 10.051], [1.674, 8.37, 9.104], [1.421, 3.504, 6.553], [3.222, 7.095, 7.59], [9.59, 3.372, 9.49], [3.409, 7.758, 6.112], [8.639, 8.682, 7.719], [4.558, 4.377, 12.481], [4.869, 7.239, 5.603], [2.502, 9.789, 11.014], [10.0, 7.893, 5.489], [8.78, 8.806, 6.07], [3.56, 1.917, 10.535], [7.026, 10.352, 8.926], [9.527, 2.43, 12.247], [4.421, 1.481, 11.855], [4.007, 4.447, 10.879], [1.524, 3.624, 10.661], [5.224, 0.85, 6.943], [3.758, 9.966, 8.628], [8.939, 2.743, 14.713], [5.044, 2.809, 12.572], [0.204, 5.249, 5.134], [0.657, 6.54, 7.371], [3.07, 8.991, 9.74], [5.748, 2.313, 6.421], [10.003, 0.958, 9.996], [1.153, 4.226, 19.313], [4.887, 3.137, 16.409], [7.905, 2.473, 24.861], [8.885, 9.401, 21.09], [4.637, 4.739, 17.447], [4.899, 4.119, 20.721], [4.733, 7.687, 20.714], [7.141, 1.433, 16.498], [6.19, 9.517, 21.177], [2.655, 5.977, 24.855], [7.526, 6.038, 19.678], [10.346, 2.476, 24.804], [9.011, 2.511, 20.766], [7.907, 5.971, 24.856], [2.648, 9.476, 24.858], [10.3, 7.728, 22.847], [9.051, 7.724, 24.434], [2.136, 2.177, 17.147], [6.464, 9.472, 23.334], [0.787, 0.859, 19.131], [9.052, 0.722, 24.436], [0.945, 6.035, 21.155], [7.577, 4.219, 23.044], [8.65, 7.677, 19.23], [6.178, 2.478, 21.05], [3.798, 0.724, 24.434], [5.05, 0.723, 22.849], [7.58, 0.72, 23.048], [2.247, 2.494, 19.65], [5.051, 7.722, 22.847], [3.798, 7.725, 24.431], [3.801, 4.225, 24.436], [9.923, 0.696, 20.757], [6.131, 7.641, 19.326], [3.365, 0.741, 19.177], [1.215, 5.977, 23.328], [10.055, 7.717, 20.752], [5.948, 0.509, 19.002], [6.465, 5.971, 23.333], [7.578, 7.724, 23.046], [5.05, 4.223, 22.851], [10.302, 0.724, 22.848], [0.157, 8.346, 15.791], [10.347, 5.976, 24.801], [2.136, 6.138, 19.275], [8.613, 0.434, 19.211], [8.79, 4.538, 19.081], [2.328, 7.728, 23.04], [2.33, 0.727, 23.042], [0.944, 9.534, 21.124], [6.464, 2.47, 23.334], [4.829, 0.714, 20.73], [1.212, 9.477, 23.329], [3.864, 3.572, 18.971], [2.216, 9.44, 19.505], [10.342, 9.477, 24.803], [1.215, 2.476, 23.331], [2.653, 2.476, 24.86], [0.852, 3.651, 13.789], [6.174, 5.889, 21.241], [8.913, 5.985, 21.152], [0.955, 2.43, 21.219], [5.089, 9.472, 24.801], [9.052, 4.221, 24.431], [5.095, 2.472, 24.808], [5.097, 5.976, 24.807], [7.9, 9.473, 24.866], [2.329, 4.226, 23.044], [3.397, 7.861, 19.136], [10.098, 4.272, 20.692], [10.301, 4.222, 22.846], [7.439, 9.358, 19.522], [0.89, 7.782, 19.187], [0.812, 7.856, 14.312], [9.971, 7.782, 13.205], [0.516, 0.317, 12.361], [8.423, 10.353, 14.661], [9.166, 4.951, 13.469], [3.678, 5.839, 20.608], [4.781, 9.232, 16.042], [7.855, 6.595, 12.805], [3.665, 9.489, 20.987], [6.094, 4.623, 18.97], [6.151, 8.114, 16.2], [3.626, 2.453, 21.136], [5.604, 6.272, 10.009], [0.935, 0.893, 17.128], [5.7, 6.438, 16.721], [4.609, 1.013, 17.045], [2.896, 5.621, 17.515], [10.027, 5.594, 10.519], [9.633, 1.633, 17.322], [3.336, 4.496, 13.552], [7.272, 8.975, 17.268], [7.616, 2.483, 18.893], [6.884, 7.858, 14.607], [1.927, 9.909, 17.344], [8.702, 1.212, 15.667]]}, "structure_after_r2SCAN": {"cell_angstrom": [10.5, 10.5, 30.0], "elements": "Si Si O O O O Si Si O Si Si Si O O Si O O O O O Si Si Si O Si Si O O Si Si O Si O O O O O Si Si O O O O O O O O O O O Si O Si O O O Si O O O Si O O O O O O O O Si Si O O O O O Hf Hf Hf O O O Hf O O O O O Hf O Hf O Hf O O O O Hf O O Hf O Hf Hf Hf O O Hf Hf O Hf O O O O O Hf O O O O O Hf Hf Hf O Hf O Hf O O O O O O Hf O O O O O Hf O Hf O W O O O O O O Pr O O W O Pr W O Pr O O O O O Pr O O W", "tags": "11101110100010000010101010011111000100001110011001001010010111100110010111211111121212222121212112221222111211222212111221212112221111222222112111111111111111111111111111", "positions_angstrom": [[2.092, 10.145, 12.465], [8.973, 1.894, 9.198], [2.057, 5.825, 9.548], [2.651, 1.291, 7.13], [2.009, 8.934, 13.579], [5.641, 0.418, 11.288], [1.16, 5.178, 10.71], [8.625, 1.405, 6.02], [7.832, 4.962, 11.325], [2.862, 2.906, 7.06], [1.826, 6.92, 8.413], [10.411, 3.842, 5.97], [1.531, 5.691, 12.194], [6.499, 3.457, 7.293], [7.624, 4.631, 7.338], [4.256, 3.054, 6.139], [7.015, 5.874, 6.514], [8.949, 10.359, 5.598], [4.18, 7.811, 10.168], [7.37, 8.236, 5.472], [9.73, 0.788, 11.624], [3.783, 0.12, 7.167], [3.108, 3.327, 10.103], [3.461, 9.398, 6.136], [7.062, 0.473, 10.497], [7.291, 8.768, 8.678], [8.755, 1.414, 7.663], [5.626, 5.489, 12.579], [9.862, 3.063, 13.754], [8.845, 4.659, 10.149], [8.259, 0.008, 11.555], [1.882, 4.808, 13.534], [2.096, 7.242, 5.267], [6.136, 8.044, 7.788], [7.091, 1.838, 5.534], [1.731, 5.967, 14.676], [9.135, 4.276, 6.883], [0.604, 6.722, 5.754], [6.324, 7.329, 6.324], [3.176, 3.6, 8.518], [3.313, 0.695, 12.85], [0.991, 0.165, 16.0], [7.535, 1.961, 10.006], [7.843, 4.937, 8.901], [9.776, 2.42, 5.388], [7.356, 7.933, 10.038], [1.696, 8.362, 9.109], [1.421, 3.504, 6.553], [3.222, 7.095, 7.59], [9.578, 3.352, 9.507], [3.409, 7.758, 6.112], [8.639, 8.682, 7.719], [4.652, 4.232, 12.456], [4.869, 7.239, 5.603], [2.589, 9.698, 11.025], [10.0, 7.893, 5.489], [8.78, 8.806, 6.07], [3.612, 1.866, 10.518], [7.026, 10.352, 8.926], [9.536, 2.214, 12.39], [4.431, 1.364, 11.847], [4.136, 4.382, 10.851], [1.612, 3.607, 10.666], [5.224, 0.85, 6.943], [3.758, 9.966, 8.628], [9.645, 2.077, 15.02], [5.13, 2.673, 12.533], [0.204, 5.249, 5.134], [0.657, 6.54, 7.371], [3.132, 8.93, 9.727], [5.748, 2.313, 6.421], [10.006, 0.934, 10.011], [1.971, 3.404, 19.927], [5.611, 2.58, 16.82], [8.7, 1.658, 25.463], [9.665, 8.594, 21.708], [5.406, 3.998, 18.055], [5.721, 3.282, 21.313], [5.528, 6.86, 21.312], [7.904, 0.987, 17.078], [6.967, 8.707, 21.769], [3.45, 5.162, 25.457], [8.333, 5.229, 20.281], [11.142, 1.66, 25.406], [9.815, 1.707, 21.41], [8.702, 5.156, 25.458], [3.443, 8.661, 25.46], [11.095, 6.913, 23.449], [9.846, 6.909, 25.036], [2.955, 1.328, 17.728], [7.259, 8.657, 23.936], [1.514, 0.192, 19.69], [9.847, -0.094, 25.038], [1.74, 5.223, 21.752], [8.373, 3.404, 23.646], [9.429, 6.88, 19.836], [6.988, 1.668, 21.657], [4.594, -0.092, 25.036], [5.846, -0.093, 23.451], [8.375, -0.095, 23.65], [3.034, 1.681, 20.246], [5.846, 6.906, 23.449], [4.594, 6.91, 25.033], [4.596, 3.409, 25.038], [10.724, -0.105, 21.371], [6.904, 6.852, 19.905], [4.104, -0.104, 19.778], [2.01, 5.162, 23.93], [10.833, 6.915, 21.362], [6.74, -0.225, 19.625], [7.26, 5.156, 23.935], [8.374, 6.909, 23.648], [5.846, 3.408, 23.453], [11.097, -0.092, 23.45], [0.526, 8.005, 16.012], [11.142, 5.161, 25.403], [2.897, 5.33, 19.885], [9.431, -0.382, 19.809], [9.612, 3.741, 19.698], [3.124, 6.913, 23.642], [3.125, -0.088, 23.644], [1.734, 8.752, 21.688], [7.259, 1.654, 23.936], [5.596, -0.11, 21.34], [2.007, 8.662, 23.931], [4.781, 2.575, 19.458], [2.999, 8.606, 20.081], [11.138, 8.662, 25.405], [2.01, 1.661, 23.933], [3.448, 1.661, 25.462], [0.935, 3.532, 13.714], [6.964, 5.084, 21.829], [9.705, 5.18, 21.76], [1.762, 1.605, 21.824], [5.884, 8.657, 25.403], [9.847, 3.406, 25.033], [5.89, 1.657, 25.41], [5.892, 5.161, 25.409], [8.695, 8.658, 25.468], [3.124, 3.411, 23.646], [4.169, 7.033, 19.743], [10.903, 3.464, 21.309], [11.096, 3.407, 23.448], [8.241, 8.568, 20.143], [1.657, 6.966, 19.787], [0.934, 7.632, 14.42], [9.945, 7.395, 13.528], [0.537, 0.127, 12.332], [9.065, 9.768, 15.327], [8.971, 4.352, 13.974], [4.489, 4.967, 21.131], [5.4, 8.668, 17.034], [7.869, 6.12, 13.421], [4.445, 8.658, 21.572], [6.909, 3.815, 19.555], [6.732, 7.498, 16.955], [4.421, 1.659, 21.718], [5.813, 6.281, 10.239], [1.629, 0.163, 17.719], [6.358, 5.775, 17.35], [5.39, 0.522, 17.788], [3.632, 4.776, 18.137], [10.146, 5.598, 10.399], [10.328, 0.973, 17.901], [3.403, 4.328, 13.465], [8.05, 8.23, 17.871], [8.422, 1.688, 19.58], [7.192, 7.392, 15.228], [2.417, 9.083, 17.913], [9.442, 0.686, 16.21]]}, "notes_on_the_results": {"known_limit": "Where our DFT code holds a lanthanide's 4f shell in the core, it uses pslibrary's PAW files with an added f projector. That projector was set by agreement with VASP, so a repeat in VASP isn't wholly independent. "}, "run_times": ["melt and quench of 2 cells with the learned potential PET-MAD, 64 runs (170 atoms): 2,576 to 5,684 s each on 4 vCPUs (AMD EPYC, Intel Xeon).", "r²SCAN relaxation in our DFT code, 128 runs (170 atoms): 158 to 1,750 s each on 16 vCPUs (AMD EPYC, Intel Xeon).", "HSE06 single point in our DFT code, 4 runs (170 atoms): 580 to 999 s each on 16 vCPUs (AMD EPYC, Intel Xeon)."]}